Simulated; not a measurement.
{"material": "amorphous Fe₇₇B₁₅W₈", "nominal_atomic_percent": {"B": 15.0, "Fe": 77.0, "W": 8.0}, "how_its_cells_were_made": "The learned potential PET-OMat-S 1.0 cooled 4 melts of about 100 atoms (starting temperature 2500 to 4000 K) at 70 to 110 K/ps, with its pressure corrected to DFT's, to 45% of their starting temperature, and then to 300 K in a few ps. VASP, in r²SCAN at one k-point, with collinear spin from a ferromagnetic start, then relaxed each glass's atoms and volume at 0 K. So fast a quench leaves more disorder than a real glass has, and the composition may really crystallise or unmix.", "cell": "Number 3 of 3. One cell's values scatter about the glass's.", "atoms_in_the_cell": {"B": 16, "Fe": 79, "W": 8}, "structure": {"method": "A learned potential's quench, relaxed in r²SCAN by VASP.", "cubic_cell_side_angstrom": 10.471, "positions_angstrom": {"B": [[3.19, 9.99, 0.59], [9.03, 5.3, 6.94], [2.63, 3.18, 4.29], [8.42, 9.26, 7.4], [9.33, 3.14, 0.16], [7.19, 8.06, 7.48], [0.68, 5.44, 1.48], [5.02, 0.34, 3.15], [8.11, 6.72, 4.03], [6.29, 4.67, 5.62], [0.64, 7.18, 4.17], [4.38, 9.01, 8.24], [8.46, 1.24, 2.21], [7.75, 1.54, 6.3], [8.63, 7.35, 1.26], [9.93, 6.43, 9.23]], "Fe": [[0.86, 3.63, 0.3], [4.18, 5.97, 10.14], [5.62, 6.97, 8.47], [8.78, 9.56, 1.32], [9.12, 5.31, 0.39], [3.82, 7.59, 4.32], [1.73, 9.02, 4.09], [0.09, 8.49, 5.82], [6.03, 6.41, 4.28], [4.62, 8.52, 10.25], [3.37, 5.02, 8.05], [3.66, 9.27, 2.41], [9.67, 8.37, 3.27], [7.27, 7.98, 2.64], [1.2, 9.58, 1.69], [0.65, 2.49, 4.3], [6.38, 5.01, 10.42], [3.74, 5.01, 3.85], [6.23, 3.63, 3.83], [9.76, 4.25, 8.69], [2.65, 1.8, 5.88], [4.29, 2.29, 3.59], [5.63, 8.97, 4.0], [8.18, 4.71, 4.5], [0.82, 7.91, 8.68], [9.99, 1.91, 6.77], [5.75, 4.35, 8.1], [7.79, 8.31, 5.27], [6.38, 1.66, 2.37], [7.86, 5.84, 8.72], [7.19, 6.22, 6.45], [8.98, 10.43, 5.69], [10.37, 1.48, 1.27], [8.02, 1.08, 0.11], [1.89, 7.18, 2.59], [7.74, 3.22, 9.29], [10.19, 1.8, 9.29], [2.07, 1.37, 0.02], [1.01, 0.29, 5.61], [6.46, 9.64, 8.95], [4.32, 0.29, 7.15], [5.22, 8.21, 6.38], [7.53, 10.23, 3.53], [10.31, 4.05, 5.94], [9.23, 7.36, 7.43], [4.4, 0.51, 9.55], [2.31, 4.2, 6.06], [7.33, 5.6, 2.22], [0.13, 10.01, 10.11], [10.4, 9.92, 7.77], [3.41, 3.56, 10.25], [8.34, 0.71, 8.17], [0.1, 7.48, 0.7], [2.3, 3.06, 2.16], [1.47, 5.68, 9.81], [2.5, 9.13, 6.7], [7.83, 3.58, 6.8], [2.25, 0.91, 3.22], [9.66, 6.13, 2.75], [6.75, 7.46, 0.29], [2.49, 7.82, 0.39], [2.52, 9.55, 9.17], [4.13, 1.34, 1.38], [8.72, 8.38, 9.55], [3.82, 10.3, 4.85], [9.89, 3.71, 2.37], [4.6, 5.87, 6.21], [7.7, 3.32, 1.48], [6.69, 10.12, 6.47], [0.69, 5.78, 7.46], [5.76, 2.41, 10.31], [5.92, 9.86, 1.3], [3.87, 2.53, 8.2], [3.15, 7.32, 8.27], [6.01, 1.22, 4.94], [9.68, 6.37, 5.29], [2.75, 5.31, 1.45], [1.83, 0.91, 8.0], [6.18, 1.75, 7.86]], "W": [[1.22, 4.96, 3.77], [4.71, 3.21, 5.92], [10.15, 0.29, 3.46], [4.98, 4.02, 1.77], [2.13, 6.67, 5.75], [1.49, 3.31, 8.27], [4.81, 6.99, 2.01], [8.39, 2.24, 4.25]]}}, "density": {"method": "The volume that VASP's r²SCAN gave after the learned potential's quench.", "known_error": "Against 31 measured amorphous metals it was 3% high on average, and its root-mean-square error in a change was 9%.", "g_per_cm3": 8.76}}